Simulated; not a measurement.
{"formula": "Y5ScN6", "space_group": "C2/m", "property": "point defect", "of": {"defect": "Sm on Y's site", "site": ["Y", "2a", 0, 0, 0]}, "method": {"name": "HSE06 supercell at one k-point, with the atoms held where r²SCAN left them after a search in PBEsol, and corrected for its size, with the 4f electrons of Sm held in the core, as many as Sm³⁺ has", "program": "VASP 6.6.1, with our DFT code for the band gap and the permittivities, and pydefect 0.10.1 for the correction", "known_error": "This sort of defect wasn't checked systematically, but donors' levels deeper than 0.1 eV were 0.3 eV from measured ones on average, and anion vacancies' 0.5 eV; any level at which the 4f shell of Sm gains or loses an electron is missing, and so is any charge that needs one."}, "notes": ["VASP then ran HSE06 on one of the defect's structures and on the perfect cell, with the atoms held. Those are the states that were stable in r²SCAN or might become so, and the hybrid hasn't tested any other charge. The valence-band top is the perfect cell's highest level, moved by r²SCAN's step from its k-point to the true top, and the gap of 1.1 eV is HSE06's by our DFT code.", "The 4f electrons of Sm are held in the core, so any band edge, level or trapping that they would bring is left out.", "An electron that might trap itself beside it wasn't sought. Only the nearest neighbours are listed, so longer bonds may be left out."], "structure": {"cell": {"a": 5.923, "b": 10.26, "c": 5.92, "beta": 109.47}, "sites": [["Y", "2a", 0, 0, 0], ["Y", "4g", 0, 0.335, 0], ["Y", "4h", 0, 0.1669, 0.5], ["Sc", "2d", 0, 0.5, 0.5], ["N", "4i", 0.2568, 0, 0.7452], ["N", "8j", 0.2443, 0.3375, 0.7455]], "relaxed_in": "r²SCAN", "starting_structure": "a calculated one from the Alexandria database"}, "values": {"host_band_gap_eV": 1.07, "stable_charges": [0], "transition_levels": []}, "ground_state": {"method": "r²SCAN", "program": "our DFT code", "energy_above_hull_meV_per_atom": 35, "magnetic_order": "none"}, "notes_on_the_results": {"notes": ["Charges from +2 to −2 were calculated, in a supercell of 60 atoms whose images lie 9.7 Å apart. There, at one mean-value k-point, away from Γ, VASP relaxed 18 defect structures with PBEsol, and then, with r²SCAN, the best at each charge that the defect held. A relaxation stops, often at its first step in the second functional, once it is predicted to gain under 4 meV more in the first or 8 meV in the second, and that gain is counted. One that runs out of steps may have up to 50 meV left. The size correction (after Kumagai and Oba) uses a static permittivity of 94 to 135 by axis. Of three sites it is on the one that is lowest at a charge of 0, by 0.00 and 0.03 eV in PBEsol. Its other charges were started only there, and on another site its levels may differ.", "The defect is neutral at every Fermi level, with no level found in the gap. No positive state was found to be stable in the gap. No negative state was found to be stable in the gap.", "Counting from the valence-band top, the study from r²SCAN's energies, in the same gap, has no level in the gap.", "At a charge of 0, it has 6 N at 2.44 to 2.51 Å, where Y had 6 N at 2.41 to 2.47 Å.", "The remaining notes are on the crystal's structure and ground state.", "At its size, the gap in r²SCAN is typically 20 to 40% too narrow, by our tests, and can be under half the real one."]}, "run_times": {"this_property": ["Our DFT code, r²SCAN single point (12 atoms, 4×4×4 k-mesh): 7 s on 4 vCPUs (AMD EPYC).", "Our DFT code, HSE06 single point with band energies (12 atoms, 100 k-points, bands at 5 k-points): 63 s on 16 vCPUs (AMD EPYC).", "Our DFT code, r²SCAN single point with band energies (12 atoms, 5×5×5 k-mesh, bands at 4 k-points): 13 s on 4 vCPUs (AMD EPYC).", "Our DFT code, r²SCAN DFPT Γ-point phonons, permittivity and Born charges with their ground state (12 atoms, 135 k-points, 525-point k-mesh for the density and further k-points of its own for the field's response): 1.7 min on 16 vCPUs (AMD EPYC).", "pydefect, finite-size charge corrections, 15 runs: 2 s each on 4 vCPUs (Intel Xeon), summing to 30 s.", "Its runs, timed or not, include those on the perfect crystal, and the semilocal search for the defect's structures."]}}